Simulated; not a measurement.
{"formula": "MgSO4·H2O", "space_group": "C2/c", "property": "Seebeck coefficient against doping and temperature", "of": {"carriers": "holes"}, "method": {"name": "Boltzmann equation at a constant relaxation time, on HSE06's bands with spin–orbit coupling, as our own script fitted them to its levels and r²SCAN's", "program": "The DFT code and BoltzTraP2 26.3.1", "known_error": "In our only tests with gaps over 1 eV in r²SCAN, on three oxides and TiCoSb, whose gaps reach 2.2 eV, it fell short of all 14 measured coefficients, typically by a third."}, "notes": ["BoltzTraP2 interpolated the bands from 124 k-points that symmetry leaves distinct, and misses further points near the edges by about 1 meV.", "Each mass is that of one parabolic band with as many holes and the same conductivity or Seebeck coefficient.", "The values without an axis are for grains of all orientations side by side. In so low a symmetry the axes are the conductivity's principal ones, which are found anew at each doping and temperature.", "While one sign of carrier conducts, the coefficient depends on how the relaxation time changes with energy, and not on its length. The second set of values has scattering in proportion to the density of states, which in doped crystals missed measurements by more, nearly always falling short, and sometimes had the wrong sign.", "Doping only moves the Fermi level in the static crystal's bands, which is crude at 10²¹ per cm³. Phonon drag and polarons are left out, and whether the crystal can be so doped or so heated isn't calculated.", "The remaining notes are on the crystal's structure and ground state.", "The gap in r²SCAN is typically 20 to 30% too narrow, by our tests."], "caution": "Some of these results are doubtful; see the notes after them.", "structure": {"cell": {"a": 6.783, "b": 7.775, "c": 7.507, "beta": 116.09}, "sites": [["Mg", "4c", 0.25, 0.25, 0], ["H", "8f", 0.0875, 0.0439, 0.7057], ["S", "4e", 0, 0.4113, 0.25], ["O", "4e", 0, 0.8812, 0.25], ["O", "8f", 0.0259, 0.3037, 0.1013], ["O", "8f", 0.1972, 0.477, 0.8466]], "relaxed_in": "r²SCAN", "starting_structure": "a measured one from the Crystallography Open Database"}, "values": {"net_doping_per_cm3": [1e+18, 1e+19, 1e+20, 1e+21], "seebeck_coefficient_microvolt_per_K": {"300 K": [715, 517, 322, 153], "600 K": [817, 618, 421, 230], "900 K": [862, 664, 466, 270]}, "seebeck_coefficient_with_scattering_by_density_of_states_microvolt_per_K": {"300 K": [629, 431, 237, 72], "600 K": [750, 552, 355, 173], "900 K": [819, 620, 423, 233]}, "seebeck_coefficient_by_axis_microvolt_per_K": {"best conducting": {"300 K": [708, 510, 316, 144], "600 K": [803, 604, 407, 214], "900 K": [848, 650, 452, 256]}, "second": {"300 K": [722, 524, 330, 165], "600 K": [828, 630, 433, 241], "900 K": [873, 674, 476, 280]}, "third": {"300 K": [719, 521, 326, 158], "600 K": [829, 631, 434, 243], "900 K": [872, 673, 475, 279]}}, "conductivity_over_relaxation_time_1e18_per_ohm_m_s": {"300 K": [0.0046, 0.045, 0.44, 3.7], "600 K": [0.003, 0.03, 0.29, 2.7], "900 K": [0.0024, 0.024, 0.24, 2.3]}, "conductivity_over_relaxation_time_by_axis_1e18_per_ohm_m_s": {"best conducting": {"300 K": [0.0069, 0.068, 0.67, 5.4], "600 K": [0.0041, 0.041, 0.41, 3.7], "900 K": [0.0031, 0.031, 0.31, 2.9]}, "second": {"300 K": [0.0044, 0.044, 0.43, 3.7], "600 K": [0.0031, 0.031, 0.31, 2.9], "900 K": [0.0027, 0.026, 0.26, 2.6]}, "third": {"300 K": [0.0024, 0.024, 0.23, 1.9], "600 K": [0.0017, 0.017, 0.17, 1.6], "900 K": [0.0014, 0.014, 0.14, 1.4]}}, "fermi_level_below_the_valence_band_top_eV": {"300 K": [-0.15, -0.09, -0.03, 0.04], "600 K": [-0.37, -0.25, -0.13, -0.01], "900 K": [-0.61, -0.43, -0.26, -0.07]}, "conductivity_mass_in_electron_masses": {"300 K": [6.2, 6.2, 6.4, 7.7], "600 K": [9.5, 9.5, 9.6, 10], "900 K": [12, 12, 12, 12]}, "seebeck_mass_in_electron_masses": {"300 K": [5.5, 5.6, 5.6, 6.3], "600 K": [6.1, 6.1, 6.1, 6.2], "900 K": [5.8, 5.8, 5.8, 5.7]}, "highest_power_factor_over_relaxation_time_1e10_W_per_m_K2_s": {"300 K": 8.6, "600 K": 14, "900 K": 17}, "doping_at_that_power_factor_per_cm3": {"300 K": 1e+21, "600 K": 1e+21, "900 K": 1e+21}, "seebeck_coefficient_at_that_power_factor_microvolt_per_K": {"300 K": 153, "600 K": 230, "900 K": 270}, "gap_of_these_bands_eV": 7.67}, "ground_state": {"method": "r²SCAN", "program": "dft", "energy_above_hull_meV_per_atom": 0, "magnetic_order": "none"}, "notes_on_the_results": {"notes": ["The holes are so heavy that they may hop rather than move in bands, which the calculation assumes.", "The bands are r²SCAN's, corrected by a fit to HSE06's own levels at 43 k-points. Near the edges the fit misses a point that is left out of it by about 1 meV, on average.", "The bands have a gap of 7.67 eV, against a gap of 6.45 eV in r²SCAN with spin–orbit coupling.", "Within 0.3 eV of their top, the valence bands have maxima at Γ (one valley), at the zone-boundary point k = (0, 0, 0.5) (one valley, 0.13 eV lower) and at Γ (one valley, 0.26 eV lower). Here k is in the reciprocal axes of the conventional cell. Valleys with a barrier of under 15 meV between them count as one.", "The highest power factor is sought among the dopings of 10¹⁷ to 10²¹ per cm³ that give the coefficient the carriers' own sign, and leave the Fermi level within 0.5 eV of the gap. At 300, 600 and 900 K it is still rising at one of those limits."]}, "run_times": {"this_property": ["r²SCAN+SOC single point with band energies, 4 runs (18 atoms, 63 k-points): from 9 s (bands at 12 k-points) to 30 s (bands at 70 k-points) on 16 vCPUs (AMD EPYC), summing to 65 s.", "Gaussian-process model of a hybrid's correction to the bands, 3 runs: 1 to 2 s each on 4 vCPUs (AMD EPYC), summing to 4 s.", "HSE06+SOC single point with band energies, 2 runs (18 atoms, 30 k-points, light settings): 51 s (bands at 13 k-points) and 71 s (bands at 18 k-points) on 16 vCPUs (AMD EPYC).", "BoltzTraP2, band interpolation and Boltzmann transport (18 atoms, 7 bands, 124 irreducible k-points): 5 s on 4 vCPUs (AMD EPYC).", "BoltzTraP2, band interpolation and search for valleys (18 atoms, 7 bands, 124 irreducible k-points): 3 s on 4 vCPUs (AMD EPYC).", "Together these used 51 vCPU-minutes."]}}